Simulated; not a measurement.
{"subject": "Diffusion of Al along the Σ9 (114)[1-10] symmetric tilt boundary of Ir (fcc)", "series": ["Solutes and the host's own atoms diffusing along the Σ9 (114)[1-10] symmetric tilt boundary of Ir (fcc), in which the moving element changes", "Diffusion of Al along grain boundaries of Ir (fcc), in which the boundary changes", "Diffusion of Al along the Σ9 (114)[1-10] symmetric tilt boundary of metals, in which the host changes"], "method": "Plane-wave PAW r²SCAN, at a cutoff of 570 eV, with no spin–orbit coupling, zero-point energy, tunnelling or entropy. The periodic cell has 200 sites and one defect, 10.9 Å from its images. Its size is fixed, as are the atoms at its second boundary, 11.6 Å away. The perfect crystal's cell has 108 sites, and meshes that are about as dense. A learned potential proposed the defect's forms and the hops between them, some of several atoms at once, within about 4.5 Å of the boundary. An optimiser of ours then relaxed on r²SCAN's forces the forms that might be lowest, and the forms and saddles of the lowest routes, aiming at 0.03 eV/Å, on 4 k-points and with a Gaussian smearing of 0.25 eV. Those runs had no spin. It passed by those of the host's hops that the potential, corrected by the case's DFT results, put about 0.3 eV or more under their route's top. For some lesser hop it found only a path that stays under the route's top, and no saddle. Hops in which atoms pass from site to site in a ring round the cell were left out. Each relaxed hop was traced from end to end, in steps that move no atom by more than about 1 Å, so a short one may have no points but its ends and its top. No frequencies were calculated. Each energy is a single point on 21 k-points, with a search for lower electronic states, extrapolated from a smearing of 0.15 eV. There the program solves a few k-points and interpolates to the rest, and the search's trials take a coarser mesh. The other methods are such single points on r²SCAN's deciding structures, on 21 k-points, scaled to their own volume of Ir: PBEsol (330 eV, lengths × 0.9959) and RPBE (330 eV, lengths × 1.011). Lengths, charges and moments are r²SCAN's. A route is a chain of hops that carries Al on without end, at least partly along the named direction, and its migration barrier is its highest point over that defect's lowest form. A guest and its vacancy or extra atom travel together, within about half the cell's width, so routes on which they part are left out. Each activation energy counts from the lowest state in its own cell, so where the boundary binds the mover it can have a higher one than the crystal and still carry more. An activation energy adds the cost of forming that defect from the lowest state of Al in the same cell, with the host's atoms taken from or given to the perfect crystal.", "known_errors": "In random cases without a gap, a second search, twice as hard and on another potential, changed the easiest direction's value by 0.03 eV on average (2% of the mean value), and by over 0.1 eV in 4 of 32, and the other direction's by 0.02 eV on average (1% of the mean value), and by over 0.1 eV in 3 of 32. In tests, mostly of metals' grain boundaries, a new search in a cell of about twice the area changed the easiest direction's value by 0.15 eV on average (8% of the mean value), and by over 0.1 eV in 7 of 12, and the other direction's by 0.13 eV on average (6% of the mean value), and by over 0.1 eV in 3 of 11. One ordered boundary or interface at 0 K isn't a real one, which is more disordered and has many routes.", "lab_check": "This sort missed its lab check, of activation energies in metals. Differences between guests in one metal were off by 0.41 eV, or 148% of their measured size. Differences between metals' self-diffusion were off by 0.50 eV, or 54% of their measured size. Most guests' measurements are of the triple product, which includes segregation, and were compared with the route's top over the guest in the perfect crystal. The median of three of our higher-energy boundaries stood for a polycrystal. Each was taken in its easiest direction, though a real polycrystal needs the harder ones too.", "clean_boundary": {"method": "r²SCAN", "crystal": "fcc", "sigma": 9, "disorientation_deg": 38.94, "energy_J_m2": 1.63, "excess_volume_A": 0.31, "work_of_separation_J_m2": 4.76, "roomiest_hole_radius_A": 2.07, "roomiest_hole_radius_in_the_bulk_A": 1.92, "repeat_in_coincidence_cells": 1, "found_by": "A search of 18,417 trials on interatomic potentials, ranked by the learned PET-MAD, varied the grains' slide, the boundary's number of atoms and its repeat, at the crystal's composition. r²SCAN relaxed the lowest candidates, and this is the lowest of those that ended soundly, or the simplest that ties with it. Another form lies within 3% of its energy."}, "in_the_perfect_crystal": [{"defect": "Al on a site", "searched": {"PET-MAD": {"starts": 5, "forms": 1}, "r²SCAN": {"forms": 1}}, "forms": [{"form": "A", "Al": {"neighbours_A": {"Ir": [2.71, 2.71, 2.71, 2.71, 2.71, 2.71, 2.71, 2.71, 2.71, 2.71, 2.71, 2.71]}, "next_atom_beyond_those_A": 3.83, "Voronoi_volume_A3": 14.1, "from_the_nearest_Ir_site_A": 0.0, "Bader_charge_e": 2.32}, "over_the_lowest_form_eV": {"r²SCAN": 0.0}}], "lowest_form_over_the_lowest_state_of_Al_here_eV": {"r²SCAN": 0.0, "PBEsol": 0.0, "RPBE": 0.0}}, {"defect": "Al in place of Ir, with one Ir vacancy", "searched": {"PET-MAD": {"starts": 20, "forms": 4, "paths": 6}, "r²SCAN": {"forms": 3, "paths": 2}}, "forms": [{"form": "A", "Al": {"neighbours_A": {"Ir": [2.69, 2.69, 2.69, 2.69, 2.71, 2.71, 2.71, 2.73, 2.73, 2.73, 2.73, 2.78]}, "next_atom_beyond_those_A": 3.79, "Voronoi_volume_A3": 14.2, "from_the_nearest_Ir_site_A": 0.05, "Bader_charge_e": 2.32}, "emptiest_Ir_site_before_it_was_emptied": {"neighbours_A": {"Ir": [2.72, 2.72, 2.72, 2.72, 2.72, 2.72, 2.72, 2.72, 2.72, 2.72, 2.72, 2.72]}, "next_atom_beyond_those_A": 3.84, "Voronoi_volume_A3": 14.2}, "nearest_atom_to_that_site_now_A": 2.67, "Al_to_that_A": 5.38, "over_the_lowest_form_eV": {"r²SCAN": 0.0}}, {"form": "B", "Al": {"neighbours_A": {"Ir": [2.65, 2.65, 2.65, 2.65, 2.69, 2.7, 2.77, 2.77, 2.77, 2.77, 2.81]}, "next_atom_beyond_those_A": 3.72, "Voronoi_volume_A3": 15.4, "from_the_nearest_Ir_site_A": 0.12, "Bader_charge_e": 2.27}, "emptiest_Ir_site_before_it_was_emptied": {"neighbours_A": {"Ir": [2.72, 2.72, 2.72, 2.72, 2.72, 2.72, 2.72, 2.72, 2.72, 2.72, 2.72, 2.72]}, "next_atom_beyond_those_A": 3.84, "Voronoi_volume_A3": 14.2}, "nearest_atom_to_that_site_now_A": 2.6, "Al_to_that_A": 2.6, "over_the_lowest_form_eV": {"r²SCAN": 0.11}}], "lowest_form_over_the_lowest_state_of_Al_here_eV": {"r²SCAN": 1.61, "PBEsol": 1.85, "RPBE": 1.52}, "main_hops": [{"hop": 1, "between_forms": ["B", "B"], "atoms_that_move_A": [["Al", 2.48]], "Al_at_the_top": {"neighbours_A": {"Ir": [2.42, 2.42, 2.42, 2.42]}, "next_atom_beyond_those_A": 2.98, "Voronoi_volume_A3": 17.5, "Bader_charge_e": 2.24}, "top_over_its_two_ends_eV": {"r²SCAN": [0.69, 0.69]}, "top_over_the_lowest_form_eV": {"r²SCAN": 0.81}}, {"hop": 2, "between_forms": ["B", "B"], "atoms_that_move_A": [["Ir", 2.68]], "Ir_at_the_top": {"neighbours_A": {"Al": [2.41], "Ir": [2.46, 2.5, 2.58, 2.8, 2.8, 3.06, 3.07]}, "next_atom_beyond_those_A": 3.48, "Voronoi_volume_A3": 17.8, "Bader_charge_e": -0.36}, "top_over_its_two_ends_eV": {"r²SCAN": [2.39, 2.39]}, "top_over_the_lowest_form_eV": {"r²SCAN": 2.5}}], "lowest_route_in_any_direction": {"hops_in_a_repeat": 4, "repeat_A": 2.72, "highest_hop": 2, "migration_barrier_eV": {"r²SCAN": 2.5, "PBEsol": 2.6, "RPBE": 2.33}}}, {"defect": "Al as an interstitial, or on a site beside an interstitial Ir atom", "not_calculated": "The learned potential put this defect's forms, and any routes that it found, over 1 eV above another's."}], "at_the_boundary": [{"defect": "Al on a site", "searched": {"PET-MAD": {"starts": 35, "forms": 19}, "r²SCAN": {"forms": 5}}, "forms": [{"form": "A", "Al": {"height_A": 0.43, "neighbours_A": {"Ir": [2.55, 2.55, 2.6, 2.6, 2.61, 2.62, 2.78, 2.78, 3.01, 3.01, 3.04]}, "next_atom_beyond_those_A": 3.48, "Voronoi_volume_A3": 15.0, "from_the_nearest_Ir_site_A": 0.15, "Bader_charge_e": 2.26}, "over_the_lowest_form_eV": {"r²SCAN": 0.0}}, {"form": "B", "Al": {"height_A": 2.08, "neighbours_A": {"Ir": [2.65, 2.68, 2.68, 2.71, 2.71, 2.8, 2.83, 2.83, 2.84, 2.85, 2.94]}, "next_atom_beyond_those_A": 3.46, "Voronoi_volume_A3": 15.9, "from_the_nearest_Ir_site_A": 0.13, "Bader_charge_e": 2.21}, "over_the_lowest_form_eV": {"r²SCAN": 0.1}}], "lowest_form_over_the_lowest_state_of_Al_here_eV": {"r²SCAN": 0.0, "PBEsol": 0.0, "RPBE": 0.0}}, {"defect": "Al in place of Ir, with one Ir vacancy", "searched": {"PET-MAD": {"starts": 292, "forms": 294, "paths": 773}, "r²SCAN": {"forms": 30, "paths": 21, "further_tops_looked_at": 18}}, "forms": [{"form": "A", "Al": {"height_A": 0.44, "neighbours_A": {"Ir": [2.53, 2.53, 2.58, 2.6, 2.6, 2.61, 2.76, 2.87, 3.03, 3.05, 3.05]}, "next_atom_beyond_those_A": 3.45, "Voronoi_volume_A3": 14.9, "from_the_nearest_Ir_site_A": 0.17, "Bader_charge_e": 2.25}, "emptiest_Ir_site_before_it_was_emptied": {"height_A": 2.72, "neighbours_A": {"Ir": [2.61, 2.61, 2.64, 2.65, 2.65, 2.66, 2.66, 2.66, 2.72, 2.72, 2.84]}, "next_atom_beyond_those_A": 3.71, "Voronoi_volume_A3": 14.2}, "nearest_atom_to_that_site_now_A": 2.44, "Al_to_that_A": 4.7, "over_the_lowest_form_eV": {"r²SCAN": 0.0}}, {"form": "B", "Al": {"height_A": 0.42, "neighbours_A": {"Ir": [2.49, 2.52, 2.58, 2.6, 2.62, 2.62, 2.88, 3.02, 3.09, 3.1]}, "next_atom_beyond_those_A": 3.35, "Voronoi_volume_A3": 15.9, "from_the_nearest_Ir_site_A": 0.22, "Bader_charge_e": 2.21}, "emptiest_Ir_site_before_it_was_emptied": {"height_A": 0.51, "neighbours_A": {"Ir": [2.61, 2.61, 2.61, 2.61, 2.69, 2.69, 2.72, 2.72, 2.87, 2.87, 2.93]}, "next_atom_beyond_those_A": 3.62, "Voronoi_volume_A3": 15.0}, "nearest_atom_to_that_site_now_A": 2.48, "Al_to_that_A": 2.63, "over_the_lowest_form_eV": {"r²SCAN": 0.14}}, {"form": "C", "Al": {"height_A": 3.01, "neighbours_A": {"Ir": [2.5, 2.54, 2.59, 2.6, 2.6, 2.68, 2.69, 2.76, 2.8, 2.81]}, "next_atom_beyond_those_A": 3.6, "Voronoi_volume_A3": 15.0, "from_the_nearest_Ir_site_A": 0.07, "Bader_charge_e": 2.27}, "emptiest_Ir_site_before_it_was_emptied": {"height_A": 3.01, "neighbours_A": {"Ir": [2.56, 2.63, 2.63, 2.66, 2.66, 2.68, 2.68, 2.72, 2.72, 2.72, 2.82]}, "next_atom_beyond_those_A": 3.66, "Voronoi_volume_A3": 14.2}, "nearest_atom_to_that_site_now_A": 2.44, "Al_to_that_A": 2.66, "over_the_lowest_form_eV": {"r²SCAN": 0.14}}, {"form": "D", "Al": {"height_A": 0.76, "neighbours_A": {"Ir": [2.65, 2.67, 2.68, 2.73, 2.74, 2.74, 2.75, 2.92, 2.93, 2.96]}, "next_atom_beyond_those_A": 3.67, "Voronoi_volume_A3": 17.4, "from_the_nearest_Ir_site_A": 0.1, "Bader_charge_e": 2.14}, "emptiest_Ir_site_before_it_was_emptied": {"height_A": 0.51, "neighbours_A": {"Ir": [2.61, 2.61, 2.61, 2.61, 2.69, 2.69, 2.72, 2.72, 2.87, 2.87, 2.93]}, "next_atom_beyond_those_A": 3.62, "Voronoi_volume_A3": 15.0}, "nearest_atom_to_that_site_now_A": 2.5, "Al_to_that_A": 2.6, "over_the_lowest_form_eV": {"r²SCAN": 0.31}}, {"form": "E", "Al": {"height_A": 0.57, "neighbours_A": {"Ir": [2.7, 2.7, 2.73, 2.73, 2.74, 2.74, 2.74, 2.74, 2.77, 2.77]}, "next_atom_beyond_those_A": 3.27, "Voronoi_volume_A3": 15.7, "from_the_nearest_Ir_site_A": 0.11, "Bader_charge_e": 2.2}, "emptiest_Ir_site_before_it_was_emptied": {"height_A": 1.7, "neighbours_A": {"Ir": [2.61, 2.61, 2.66, 2.69, 2.69, 2.72, 2.72, 2.72, 2.72, 2.87, 2.87, 2.89]}, "next_atom_beyond_those_A": 3.67, "Voronoi_volume_A3": 14.3}, "nearest_atom_to_that_site_now_A": 2.48, "Al_to_that_A": 3.0, "over_the_lowest_form_eV": {"r²SCAN": 0.56}}, {"form": "F", "Al": {"height_A": 1.55, "neighbours_A": {"Ir": [2.5, 2.59, 2.68, 2.74, 2.79, 2.8, 2.82, 2.82, 2.85, 2.85, 2.87]}, "next_atom_beyond_those_A": 3.53, "Voronoi_volume_A3": 16.1, "from_the_nearest_Ir_site_A": 0.19, "Bader_charge_e": 2.23}, "emptiest_Ir_site_before_it_was_emptied": {"height_A": 0.46, "neighbours_A": {"Ir": [2.56, 2.61, 2.61, 2.65, 2.72, 2.72, 2.72, 2.72, 2.77, 2.77, 2.93]}, "next_atom_beyond_those_A": 3.66, "Voronoi_volume_A3": 14.6}, "nearest_atom_to_that_site_now_A": 2.42, "Al_to_that_A": 2.42, "over_the_lowest_form_eV": {"r²SCAN": 0.61}}, {"form": "G", "Al": {"height_A": 0.84, "neighbours_A": {"Ir": [2.47, 2.56, 2.56, 2.58, 2.6, 2.62, 2.63, 2.79, 2.97, 2.98]}, "next_atom_beyond_those_A": 3.7, "Voronoi_volume_A3": 14.9, "from_the_nearest_Ir_site_A": 0.4, "Bader_charge_e": 2.27}, "emptiest_Ir_site_before_it_was_emptied": {"height_A": 0.78, "neighbours_A": {"Ir": [2.65, 2.67, 2.67, 2.69, 2.69, 2.72, 2.72, 2.83, 2.83, 2.84, 3.0]}, "next_atom_beyond_those_A": 3.8, "Voronoi_volume_A3": 15.6}, "nearest_atom_to_that_site_now_A": 2.11, "Al_to_that_A": 2.73, "over_the_lowest_form_eV": {"r²SCAN": 0.76}}, {"form": "H", "Al": {"height_A": 1.7, "neighbours_A": {"Ir": [2.56, 2.56, 2.67, 2.67, 2.69, 2.69, 2.71, 2.72, 2.72, 2.92, 2.92]}, "next_atom_beyond_those_A": 3.67, "Voronoi_volume_A3": 14.9, "from_the_nearest_Ir_site_A": 0.04, "Bader_charge_e": 2.26}, "emptiest_Ir_site_before_it_was_emptied": {"height_A": 0.57, "neighbours_A": {"Ir": [2.72, 2.72, 2.72, 2.72, 2.74, 2.74, 2.76, 2.76, 2.76, 2.76, 2.89]}, "next_atom_beyond_those_A": 3.39, "Voronoi_volume_A3": 15.4}, "nearest_atom_to_that_site_now_A": 2.67, "Al_to_that_A": 2.85, "over_the_lowest_form_eV": {"r²SCAN": 1.12}}], "lowest_form_over_the_lowest_state_of_Al_here_eV": {"r²SCAN": 1.13, "PBEsol": 1.35, "RPBE": 1.08}, "main_hops": [{"hop": 1, "between_forms": ["B", "B"], "atoms_that_move_A": [["Al", 2.53]], "Al_at_the_top": {"height_A": 0.38, "neighbours_A": {"Ir": [2.27, 2.34, 2.41]}, "next_atom_beyond_those_A": 2.73, "Voronoi_volume_A3": 18.7, "Bader_charge_e": 2.18}, "top_over_its_two_ends_eV": {"r²SCAN": [1.0, 1.0]}, "top_over_the_lowest_form_eV": {"r²SCAN": 1.13}}, {"hop": 2, "between_forms": ["one that isn't listed", "B"], "atoms_that_move_A": [["Ir", 2.92], ["Al", 0.84]], "Al_at_the_top": {"height_A": 0.52, "neighbours_A": {"Ir": [2.52, 2.52, 2.54, 2.54, 2.57, 2.7, 2.71, 2.77, 2.84, 2.87]}, "next_atom_beyond_those_A": 3.64, "Voronoi_volume_A3": 14.5, "Bader_charge_e": 2.25}, "top_over_the_lowest_form_eV": {"r²SCAN": 1.27}}, {"hop": 3, "between_forms": ["G", "D"], "atoms_that_move_A": [["Ir", 2.19]], "Ir_at_the_top": {"height_A": 0.26, "neighbours_A": {"Al": [2.51], "Ir": [2.59, 2.66, 2.74, 2.75, 2.79]}, "next_atom_beyond_those_A": 3.25, "Voronoi_volume_A3": 18.9, "Bader_charge_e": -0.37}, "top_over_its_two_ends_eV": {"r²SCAN": [0.56, 1.02]}, "top_over_the_lowest_form_eV": {"r²SCAN": 1.32}}, {"hop": 4, "between_forms": ["H", "E"], "atoms_that_move_A": [["Al", 2.96]], "Al_at_the_top": {"height_A": 1.23, "neighbours_A": {"Ir": [2.37, 2.37, 2.39, 2.39]}, "next_atom_beyond_those_A": 2.98, "Voronoi_volume_A3": 17.9, "Bader_charge_e": 2.23}, "top_over_its_two_ends_eV": {"r²SCAN": [0.85, 1.41]}, "top_over_the_lowest_form_eV": {"r²SCAN": 1.98}}, {"hop": 5, "between_forms": ["H", "F"], "atoms_that_move_A": [["Ir", 2.7]], "Ir_at_the_top": {"height_A": 0.29, "neighbours_A": {"Al": [2.43], "Ir": [2.51, 2.56, 2.59, 2.63, 2.72]}, "next_atom_beyond_those_A": 3.25, "Voronoi_volume_A3": 18.4, "Bader_charge_e": -0.39}, "top_over_its_two_ends_eV": {"r²SCAN": [1.21, 1.72]}, "top_over_the_lowest_form_eV": {"r²SCAN": 2.33}}], "lowest_route_along_[1-10]": {"hops_in_a_repeat": 8, "repeat_A": {"[1-10]": 2.72, "[22-1]": 0.0}, "highest_hop": 3, "migration_barrier_eV": {"r²SCAN": 1.32, "PBEsol": 1.25, "RPBE": 1.18}}, "lowest_route_along_[22-1]": {"hops_in_a_repeat": 20, "repeat_A": {"[1-10]": 2.72, "[22-1]": 11.53}, "highest_hop": 5, "migration_barrier_eV": {"r²SCAN": 2.33, "PBEsol": 2.36, "RPBE": 2.12}}}, {"defect": "Al as an interstitial, or on a site beside an interstitial Ir atom", "searched": {"PET-MAD": {"starts": 224, "forms": 70, "paths": 967}, "r²SCAN": {"forms": 14, "paths": 10, "further_tops_looked_at": 5}}, "forms": [{"form": "A", "Al": {"height_A": 0.73, "neighbours_A": {"Ir": [2.27, 2.32, 2.32, 2.44, 2.45, 2.59, 2.6, 2.61]}, "next_atom_beyond_those_A": 3.26, "Voronoi_volume_A3": 12.3, "from_the_nearest_Ir_site_A": 1.83, "Bader_charge_e": 2.29}, "over_the_lowest_form_eV": {"r²SCAN": 0.0}}, {"form": "B", "Al": {"height_A": 0.75, "neighbours_A": {"Ir": [2.3, 2.44, 2.44, 2.52, 2.53, 2.53, 2.71, 2.72, 2.86, 2.86]}, "next_atom_beyond_those_A": 3.38, "Voronoi_volume_A3": 12.9, "from_the_nearest_Ir_site_A": 0.69, "Bader_charge_e": 2.31}, "Ir_atom_farthest_off_a_site": {"height_A": 0.44, "neighbours_A": {"Al": [2.3], "Ir": [2.44, 2.44, 2.5, 2.5, 2.67, 2.67, 2.69]}, "next_atom_beyond_those_A": 3.24, "Voronoi_volume_A3": 13.5, "from_the_nearest_Ir_site_A": 1.63}, "Al_to_that_A": 2.3, "host_atoms_well_off_their_sites": 1, "over_the_lowest_form_eV": {"r²SCAN": 0.47}}, {"form": "C", "Al": {"height_A": 0.43, "neighbours_A": {"Ir": [2.25, 2.27, 2.38, 2.43, 2.57, 2.63, 2.8, 2.89, 2.91]}, "next_atom_beyond_those_A": 3.27, "Voronoi_volume_A3": 13.1, "from_the_nearest_Ir_site_A": 1.58, "Bader_charge_e": 2.28}, "over_the_lowest_form_eV": {"r²SCAN": 0.48}}, {"form": "D", "Al": {"height_A": 0.42, "neighbours_A": {"Ir": [2.53, 2.56, 2.57, 2.59, 2.62, 2.74, 2.8, 2.87, 3.08, 3.11, 3.14, 3.18]}, "next_atom_beyond_those_A": 3.48, "Voronoi_volume_A3": 15.5, "from_the_nearest_Ir_site_A": 0.23, "Bader_charge_e": 2.24}, "Ir_atom_farthest_off_a_site": {"height_A": 0.54, "neighbours_A": {"Ir": [2.39, 2.41, 2.43, 2.46, 2.47, 2.71, 2.77, 2.79]}, "next_atom_beyond_those_A": 3.08, "Voronoi_volume_A3": 13.7, "from_the_nearest_Ir_site_A": 1.82}, "Al_to_that_A": 3.08, "host_atoms_well_off_their_sites": 1, "over_the_lowest_form_eV": {"r²SCAN": 0.62}}, {"form": "E", "Al": {"height_A": 1.04, "neighbours_A": {"Ir": [2.35, 2.37, 2.44, 2.47, 2.48, 2.59, 2.75, 2.85]}, "next_atom_beyond_those_A": 3.16, "Voronoi_volume_A3": 14.6, "from_the_nearest_Ir_site_A": 1.28, "Bader_charge_e": 2.3}, "Ir_atom_farthest_off_a_site": {"height_A": 0.45, "neighbours_A": {"Ir": [2.41, 2.49, 2.5, 2.51, 2.53, 2.7, 2.72, 2.74, 2.76, 2.93]}, "next_atom_beyond_those_A": 3.45, "Voronoi_volume_A3": 13.6, "from_the_nearest_Ir_site_A": 1.58}, "Al_to_that_A": 3.65, "host_atoms_well_off_their_sites": 3, "over_the_lowest_form_eV": {"r²SCAN": 2.38}}], "lowest_form_over_the_lowest_state_of_Al_here_eV": {"r²SCAN": 1.97, "PBEsol": 2.04, "RPBE": 1.85}, "main_hops": [{"hop": 1, "between_forms": ["C", "C"], "atoms_that_move_A": [["Al", 1.76]], "Al_at_the_top": {"height_A": 0.4, "neighbours_A": {"Ir": [2.24, 2.3, 2.46, 2.47, 2.47]}, "next_atom_beyond_those_A": 3.0, "Voronoi_volume_A3": 14.2, "Bader_charge_e": 2.26}, "top_over_its_two_ends_eV": {"r²SCAN": [0.26, 0.26]}, "top_over_the_lowest_form_eV": {"r²SCAN": 0.74}}, {"hop": 2, "between_forms": ["A", "D"], "atoms_that_move_A": [["Ir", 2.79], ["Ir", 1.86], ["Al", 1.62]], "Al_at_the_top": {"height_A": 0.34, "neighbours_A": {"Ir": [2.38, 2.39, 2.41, 2.51, 2.54, 2.69, 2.72, 2.83]}, "next_atom_beyond_those_A": 3.04, "Voronoi_volume_A3": 14.1, "Bader_charge_e": 2.27}, "top_over_its_two_ends_eV": {"r²SCAN": [2.63, 2.01]}, "top_over_the_lowest_form_eV": {"r²SCAN": 2.63}}, {"hop": 3, "between_forms": ["E", "B"], "atoms_that_move_A": [["Ir", 2.24], ["Ir", 1.62]], "Ir_at_the_top": {"height_A": 1.09, "neighbours_A": {"Al": [2.44], "Ir": [2.48, 2.5, 2.5, 2.58, 2.73, 2.78, 2.8, 2.84]}, "next_atom_beyond_those_A": 3.46, "Voronoi_volume_A3": 15.2, "Bader_charge_e": -0.29}, "top_over_its_two_ends_eV": {"r²SCAN": [0.61, 2.51]}, "top_over_the_lowest_form_eV": {"r²SCAN": 2.98}}], "lowest_route_along_[1-10]": {"hops_in_a_repeat": 2, "repeat_A": {"[1-10]": 2.72, "[22-1]": 0.0}, "highest_hop": 1, "migration_barrier_eV": {"r²SCAN": 0.74, "PBEsol": 0.98, "RPBE": 0.72}}, "lowest_route_along_[22-1]": {"hops_in_a_repeat": 13, "repeat_A": {"[1-10]": 2.72, "[22-1]": 11.54}, "highest_hop": 3, "migration_barrier_eV": {"r²SCAN": 2.98, "PBEsol": 3.2, "RPBE": 2.73}}}], "result": {"in the perfect crystal": {"carried_in_r²SCAN_by": "Al in place of Ir, with one Ir vacancy", "activation_energy_eV": {"r²SCAN": 4.11, "PBEsol": 4.45, "RPBE": 3.85}}, "along [1-10]": {"carried_in_r²SCAN_by": "Al in place of Ir, with one Ir vacancy", "activation_energy_eV": {"r²SCAN": 2.45, "PBEsol": 2.61, "RPBE": 2.26}}, "along [22-1]": {"carried_in_r²SCAN_by": "Al in place of Ir, with one Ir vacancy", "activation_energy_eV": {"r²SCAN": 3.45, "PBEsol": 3.72, "RPBE": 3.2}}, "segregation_energy_eV_negative_if_bound": {"r²SCAN": -0.35, "PBEsol": -0.43, "RPBE": -0.36}, "easiest_top_over_the_lowest_state_in_the_perfect_crystal_eV": {"r²SCAN": 2.1, "PBEsol": 2.18, "RPBE": 1.9}, "easiest_direction_less_the_perfect_crystal_eV": {"r²SCAN": -1.66, "PBEsol": -1.84, "RPBE": -1.59}, "agreement": "The methods agree on the sign. In r²SCAN, PBEsol and RPBE the activation energy is lower along the boundary. They span 0.25 eV, or 14% of the largest.", "with_the_segregation_energy_counted": {"about": "That difference plus the segregation energy is the change in the activation energy of the flux of Al, while it's dilute and in equilibrium with the perfect crystal. A strongly bound one soon fills its sites, and then gains less.", "easiest_direction_less_the_perfect_crystal_eV": {"r²SCAN": -2.01, "PBEsol": -2.27, "RPBE": -1.95}, "agreement": "The methods agree on the sign. In r²SCAN, PBEsol and RPBE that flux has a lower activation energy along the boundary. They span 0.32 eV, or 14% of the largest."}, "log10_rates": {"about": "The common logarithm of (kT/h) exp(−E/kT), per second, with that activation energy as E. The prefactor is assumed, and entropies and correlation are left out, so it may be off by a few powers of ten.", "at_100_C": {"easiest direction": {"r²SCAN": -20.2, "PBEsol": -22.4, "RPBE": -17.6, "spread": 4.8}, "perfect crystal": {"r²SCAN": -42.6, "PBEsol": -47.2, "RPBE": -39.1, "spread": 8.1}}, "at_400_C": {"easiest direction": {"r²SCAN": -5.2, "PBEsol": -6.4, "RPBE": -3.8, "spread": 2.6}, "perfect crystal": {"r²SCAN": -17.6, "PBEsol": -20.2, "RPBE": -15.7, "spread": 4.5}}}}, "structures": {"of": "Al in place of Ir, with one Ir vacancy, at the boundary, relaxed in r²SCAN", "cell_A": [[10.8752, 0.0, 0.0], [5.4376, 11.5349, 0.0], [0.0, 0.0, 23.2829]], "boundary_at_z_A": 11.64, "symbols": "Ir Ir Ir Ir Ir Ir Ir Ir Ir Ir Ir Ir Ir Ir Ir Ir Ir Ir Ir Ir Ir Ir Ir Ir Ir Ir Ir Ir Ir Ir Ir Ir Ir Ir Ir Ir Ir Ir Ir Ir Ir Ir Ir Ir Ir Ir Ir Ir Ir Ir Ir Ir Ir Ir Ir Ir Ir Ir Ir Ir Ir Ir Ir Ir Ir Ir Ir Ir Ir Ir Ir Ir Ir Ir Ir Ir Ir Ir Ir Ir Ir Ir Ir Ir Ir Ir Ir Ir Ir Ir Ir Ir Ir Ir Ir Ir Ir Ir Ir Ir Ir Ir Ir Ir Ir Ir Ir Ir Ir Ir Ir Ir Ir Ir Ir Ir Ir Ir Ir Ir Ir Ir Ir Ir Ir Ir Ir Ir Ir Ir Ir Ir Ir Ir Ir Ir Ir Ir Ir Ir Ir Ir Ir Ir Ir Ir Ir Ir Ir Ir Ir Ir Ir Ir Ir Ir Ir Ir Ir Ir Ir Ir Ir Ir Ir Ir Ir Ir Ir Ir Ir Ir Ir Ir Ir Ir Ir Ir Ir Ir Ir Ir Ir Ir Ir Ir Ir Ir Ir Ir Ir Ir Ir Ir Ir Ir Ir Ir Al", "lowest_form_A": [[2.04, 9.46, 0.51], [0.68, 4.57, 0.57], [0.68, 0.23, 0.78], [0.68, 7.23, 1.7], [2.04, 2.5, 1.78], [2.04, 4.4, 21.48], [0.68, 8.8, 21.66], [2.04, 1.82, 22.41], [2.04, 6.69, 22.83], [4.76, 9.46, 0.51], [3.4, 4.57, 0.57], [3.4, 0.23, 0.78], [3.4, 7.23, 1.7], [4.76, 2.5, 1.78], [4.76, 4.4, 21.48], [3.4, 8.8, 21.66], [4.76, 1.82, 22.41], [4.76, 6.69, 22.83], [7.48, 9.46, 0.51], [6.12, 4.57, 0.57], [6.12, 0.23, 0.78], [6.12, 7.23, 1.7], [7.48, 2.5, 1.78], [7.48, 4.4, 21.48], [6.12, 8.8, 21.66], [7.48, 1.82, 22.41], [7.48, 6.69, 22.83], [10.2, 9.46, 0.51], [8.84, 4.57, 0.57], [8.84, 0.23, 0.78], [8.84, 7.23, 1.7], [10.2, 2.5, 1.78], [10.2, 4.4, 21.48], [8.84, 8.8, 21.66], [10.2, 1.82, 22.41], [10.2, 6.69, 22.83], [0.68, 9.69, 2.73], [2.04, 5.18, 2.89], [0.68, 0.72, 3.4], [2.04, 7.76, 3.97], [0.68, 3.27, 4.2], [2.04, 10.37, 4.9], [0.68, 5.84, 5.22], [2.04, 1.36, 5.64], [0.68, 8.43, 6.22], [2.04, 3.89, 6.48], [0.68, 10.96, 7.15], [2.04, 6.51, 7.5], [0.69, 1.95, 7.96], [2.04, 9.04, 8.53], [0.69, 4.54, 8.67], [2.04, 0.08, 9.48], [0.68, 7.13, 9.85], [2.06, 2.71, 10.13], [0.68, 9.7, 10.78], [0.68, 4.85, 11.2], [2.05, 6.96, 12.22], [2.03, 11.28, 12.43], [2.06, 4.32, 13.34], [0.68, 9.03, 13.42], [2.0, 1.85, 14.3], [0.68, 6.35, 14.53], [2.03, 10.84, 15.02], [0.68, 3.76, 15.58], [2.04, 8.27, 15.82], [0.68, 1.17, 16.5], [2.04, 5.68, 16.84], [0.67, 10.18, 17.25], [2.04, 3.1, 17.83], [0.69, 7.63, 18.09], [2.04, 0.57, 18.75], [0.68, 5.02, 19.12], [2.04, 9.58, 19.54], [0.68, 2.49, 20.15], [2.04, 6.96, 20.28], [0.68, 11.44, 21.06], [3.4, 9.69, 2.73], [4.76, 5.18, 2.89], [3.4, 0.72, 3.39], [4.76, 7.76, 3.97], [3.4, 3.27, 4.19], [4.76, 10.37, 4.9], [3.4, 5.83, 5.21], [4.76, 1.36, 5.64], [3.4, 8.44, 6.22], [4.76, 3.89, 6.47], [3.4, 10.97, 7.15], [4.75, 6.51, 7.5], [3.4, 1.95, 7.93], [4.76, 9.04, 8.53], [3.4, 4.57, 8.65], [4.76, 0.09, 9.44], [3.4, 7.11, 9.84], [4.75, 2.73, 10.05], [3.4, 9.68, 10.79], [3.41, 4.84, 11.19], [3.51, 2.08, 12.28], [4.76, 6.96, 12.22], [4.75, 11.26, 12.44], [4.76, 4.24, 13.37], [3.39, 9.0, 13.49], [3.41, 6.35, 14.53], [4.76, 10.82, 15.03], [3.42, 3.74, 15.58], [4.76, 8.26, 15.81], [3.42, 1.18, 16.46], [4.76, 5.69, 16.83], [3.4, 10.18, 17.26], [4.76, 3.09, 17.82], [3.4, 7.64, 18.1], [4.75, 0.56, 18.74], [3.4, 5.01, 19.12], [4.76, 9.58, 19.54], [3.4, 2.49, 20.15], [4.76, 6.95, 20.28], [3.39, 11.45, 21.04], [6.12, 9.69, 2.73], [7.48, 5.18, 2.89], [6.12, 0.72, 3.4], [7.48, 7.76, 3.97], [6.12, 3.27, 4.19], [7.48, 10.37, 4.9], [6.12, 5.83, 5.21], [7.48, 1.36, 5.64], [6.12, 8.43, 6.22], [7.48, 3.89, 6.47], [6.12, 10.97, 7.16], [7.48, 6.51, 7.5], [6.12, 1.95, 7.92], [7.48, 9.04, 8.53], [6.11, 4.56, 8.65], [7.48, 0.08, 9.46], [6.12, 7.12, 9.85], [7.46, 2.72, 10.06], [6.12, 9.69, 10.79], [6.12, 4.84, 11.2], [6.09, 2.06, 12.24], [7.47, 6.97, 12.22], [7.49, 11.3, 12.44], [7.47, 4.29, 13.35], [6.12, 9.06, 13.43], [7.5, 1.87, 14.38], [6.12, 6.34, 14.52], [7.49, 10.84, 15.03], [6.1, 3.74, 15.58], [7.48, 8.28, 15.82], [6.09, 1.18, 16.46], [7.47, 5.69, 16.84], [6.12, 10.18, 17.26], [7.47, 3.1, 17.84], [6.11, 7.64, 18.1], [7.47, 0.57, 18.74], [6.11, 5.02, 19.12], [7.48, 9.57, 19.54], [6.11, 2.49, 20.15], [7.48, 6.96, 20.28], [6.13, 11.44, 21.05], [8.84, 9.69, 2.73], [10.2, 5.18, 2.89], [8.84, 0.72, 3.4], [10.2, 7.76, 3.97], [8.84, 3.27, 4.19], [10.2, 10.38, 4.9], [8.84, 5.83, 5.21], [10.2, 1.36, 5.65], [8.84, 8.43, 6.22], [10.2, 3.89, 6.48], [8.84, 10.96, 7.15], [10.2, 6.5, 7.51], [8.84, 1.95, 7.93], [10.2, 9.04, 8.53], [8.82, 4.56, 8.65], [10.2, 0.09, 9.48], [8.84, 7.12, 9.84], [10.2, 2.73, 10.08], [8.84, 9.69, 10.78], [8.84, 4.84, 11.2], [8.77, 2.02, 12.14], [10.2, 6.96, 12.21], [10.19, 11.32, 12.44], [10.2, 4.34, 13.34], [8.84, 9.01, 13.46], [10.22, 1.85, 14.3], [8.83, 6.36, 14.53], [10.2, 10.85, 15.0], [8.84, 3.77, 15.6], [10.2, 8.29, 15.81], [8.83, 1.16, 16.52], [10.2, 5.71, 16.83], [8.84, 10.18, 17.25], [10.2, 3.1, 17.84], [8.83, 7.63, 18.09], [10.2, 0.57, 18.77], [8.84, 5.02, 19.12], [10.2, 9.58, 19.54], [8.84, 2.5, 20.16], [10.2, 6.96, 20.27], [8.84, 11.44, 21.07], [0.65, 1.93, 12.08]], "top_of_the_easiest_route_A": [[2.04, 9.46, 0.51], [0.68, 4.57, 0.57], [0.68, 0.23, 0.78], [0.68, 7.23, 1.7], [2.04, 2.5, 1.78], [2.04, 4.4, 21.48], [0.68, 8.8, 21.66], [2.04, 1.82, 22.41], [2.04, 6.69, 22.83], [4.76, 9.46, 0.51], [3.4, 4.57, 0.57], [3.4, 0.23, 0.78], [3.4, 7.23, 1.7], [4.76, 2.5, 1.78], [4.76, 4.4, 21.48], [3.4, 8.8, 21.66], [4.76, 1.82, 22.41], [4.76, 6.69, 22.83], [7.48, 9.46, 0.51], [6.12, 4.57, 0.57], [6.12, 0.23, 0.78], [6.12, 7.23, 1.7], [7.48, 2.5, 1.78], [7.48, 4.4, 21.48], [6.12, 8.8, 21.66], [7.48, 1.82, 22.41], [7.48, 6.69, 22.83], [10.2, 9.46, 0.51], [8.84, 4.57, 0.57], [8.84, 0.23, 0.78], [8.84, 7.23, 1.7], [10.2, 2.5, 1.78], [10.2, 4.4, 21.48], [8.84, 8.8, 21.66], [10.2, 1.82, 22.41], [10.2, 6.69, 22.83], [0.68, 9.69, 2.73], [2.04, 5.18, 2.88], [0.67, 0.71, 3.4], [2.04, 7.75, 3.97], [0.68, 3.26, 4.19], [2.04, 10.37, 4.9], [0.68, 5.82, 5.21], [2.03, 1.35, 5.65], [0.68, 8.44, 6.23], [2.03, 3.88, 6.47], [0.69, 10.96, 7.18], [2.04, 6.5, 7.5], [0.66, 1.94, 7.94], [2.04, 9.04, 8.57], [0.66, 4.55, 8.65], [2.02, 0.06, 9.5], [0.68, 7.09, 9.8], [2.04, 2.73, 10.01], [0.65, 9.64, 10.81], [0.67, 4.86, 11.2], [0.75, 2.28, 12.19], [2.03, 7.03, 12.17], [2.05, 4.34, 13.36], [0.66, 9.02, 13.5], [2.04, 1.84, 14.36], [0.68, 6.38, 14.52], [2.05, 10.84, 15.01], [0.67, 3.78, 15.59], [2.04, 8.29, 15.81], [0.66, 1.18, 16.5], [2.04, 5.7, 16.84], [0.68, 10.18, 17.26], [2.04, 3.1, 17.85], [0.68, 7.64, 18.1], [2.03, 0.57, 18.75], [0.68, 5.02, 19.12], [2.05, 9.58, 19.53], [0.68, 2.49, 20.16], [2.04, 6.96, 20.28], [0.68, 11.44, 21.07], [3.4, 9.68, 2.73], [4.76, 5.18, 2.88], [3.4, 0.71, 3.4], [4.76, 7.75, 3.97], [3.4, 3.26, 4.19], [4.76, 10.36, 4.9], [3.4, 5.82, 5.21], [4.76, 1.35, 5.64], [3.39, 8.42, 6.22], [4.76, 3.88, 6.47], [3.41, 10.95, 7.16], [4.76, 6.49, 7.5], [3.39, 1.93, 7.92], [4.76, 9.03, 8.54], [3.39, 4.55, 8.64], [4.75, 0.06, 9.5], [3.4, 7.09, 9.81], [4.75, 2.73, 10.01], [3.41, 9.7, 10.86], [3.4, 4.87, 11.2], [3.39, 2.12, 12.16], [4.76, 7.07, 12.16], [4.76, 4.33, 13.36], [3.41, 8.98, 13.53], [4.75, 1.84, 14.36], [3.41, 6.37, 14.51], [4.73, 10.86, 14.94], [3.4, 3.78, 15.6], [4.77, 8.29, 15.8], [3.39, 1.17, 16.54], [4.77, 5.69, 16.84], [3.41, 10.18, 17.26], [4.76, 3.1, 17.84], [3.4, 7.64, 18.09], [4.77, 0.57, 18.75], [3.4, 5.02, 19.12], [4.76, 9.58, 19.53], [3.4, 2.49, 20.15], [4.76, 6.95, 20.28], [3.4, 11.44, 21.07], [6.12, 9.69, 2.73], [7.48, 5.18, 2.88], [6.12, 0.71, 3.4], [7.48, 7.76, 3.97], [6.12, 3.26, 4.19], [7.48, 10.36, 4.89], [6.12, 5.82, 5.21], [7.48, 1.35, 5.64], [6.11, 8.43, 6.22], [7.48, 3.88, 6.48], [6.13, 10.96, 7.15], [7.48, 6.49, 7.49], [6.12, 1.93, 7.94], [7.48, 9.03, 8.53], [6.13, 4.55, 8.65], [7.48, 0.08, 9.48], [6.11, 7.1, 9.81], [7.48, 2.72, 10.11], [6.09, 9.65, 10.81], [6.12, 4.86, 11.2], [6.05, 2.19, 12.18], [7.48, 7.03, 12.17], [7.35, 11.35, 12.38], [7.49, 4.31, 13.33], [6.12, 9.08, 13.47], [7.53, 1.83, 14.26], [6.12, 6.37, 14.51], [7.46, 10.85, 15.0], [6.13, 3.76, 15.58], [7.48, 8.29, 15.82], [6.14, 1.17, 16.49], [7.48, 5.7, 16.82], [6.11, 10.18, 17.24], [7.48, 3.1, 17.84], [6.12, 7.65, 18.1], [7.48, 0.57, 18.76], [6.12, 5.02, 19.12], [7.47, 9.58, 19.53], [6.12, 2.49, 20.16], [7.48, 6.96, 20.28], [6.12, 11.44, 21.06], [8.84, 9.69, 2.73], [10.19, 5.18, 2.88], [8.83, 0.71, 3.39], [10.2, 7.76, 3.97], [8.84, 3.26, 4.19], [10.2, 10.37, 4.9], [8.84, 5.82, 5.2], [10.19, 1.35, 5.64], [8.83, 8.43, 6.23], [10.19, 3.87, 6.47], [8.84, 10.96, 7.16], [10.19, 6.49, 7.49], [8.82, 1.94, 7.95], [10.18, 9.03, 8.52], [8.84, 4.53, 8.67], [10.19, 0.03, 9.44], [8.84, 7.09, 9.81], [10.14, 2.68, 10.14], [8.82, 9.65, 10.81], [8.83, 4.85, 11.21], [9.59, 0.59, 11.9], [10.2, 7.03, 12.17], [10.12, 11.36, 12.34], [10.19, 4.34, 13.34], [8.84, 9.04, 13.48], [10.16, 1.84, 14.27], [8.83, 6.38, 14.5], [10.2, 10.85, 15.01], [8.84, 3.76, 15.56], [10.2, 8.29, 15.83], [8.84, 1.17, 16.49], [10.19, 5.7, 16.83], [8.84, 10.18, 17.26], [10.19, 3.1, 17.84], [8.83, 7.64, 18.1], [10.19, 0.57, 18.77], [8.84, 5.02, 19.12], [10.2, 9.58, 19.54], [8.84, 2.5, 20.15], [10.19, 6.96, 20.28], [8.84, 11.44, 21.07], [1.85, 11.31, 12.46]]}, "run_times": ["search for forms and paths on the learned potential PET-MAD, 20 runs (107 to 201 atoms): 3 to 4,177 s each on 8 vCPUs (AMD EPYC, Intel Xeon).", "search for forms and paths on the learned potential PET-MAD, 2 runs (199 to 201 atoms): 5,281 to 5,919 s each on 16 vCPUs (AMD EPYC, Intel Xeon).", "force constants on the learned potential PET-MAD, from which DFT's optimiser starts, 29 runs (199 to 201 atoms): 65 to 333 s each on 8 vCPUs (AMD EPYC, Intel Xeon).", "r²SCAN relaxations of forms, paths and saddles in the DFT code, 34 runs (199 to 201 atoms): 18 to 273 s each on one H100.", "r²SCAN single point, with a search for lower electronic states, in the DFT code, 24 runs (108 to 201 atoms): 49 to 93 s each on one H100.", "PBEsol stresses of the perfect crystal, for its lattice, in the DFT code (1 atoms): 5 s on 16 vCPUs (AMD EPYC).", "PBEsol single point, with a search for lower electronic states, in the DFT code, 8 runs (199 to 201 atoms): 29 to 34 s each on one H100.", "RPBE stresses of the perfect crystal, for its lattice, in the DFT code (1 atoms): 5 s on 16 vCPUs (AMD EPYC).", "RPBE single point, with a search for lower electronic states, in the DFT code, 8 runs (199 to 201 atoms): 31 to 43 s each on one H100.", "r²SCAN single point, with a search for lower electronic states, in the DFT code, 2 runs (108 to 200 atoms): 49 to 76 s each on one H200.", "PBEsol single point, with a search for lower electronic states, in the DFT code (200 atoms): 31 s on one H200.", "RPBE single point, with a search for lower electronic states, in the DFT code (200 atoms): 30 s on one H200.", "r²SCAN relaxations of forms, paths and saddles in the DFT code, 5 runs (107 to 108 atoms): 408 to 703 s each on 8 vCPUs (AMD EPYC 9755).", "PBEsol single point, with a search for lower electronic states, in the DFT code, 4 runs (107 to 108 atoms): 197 to 226 s each on 8 vCPUs (AMD EPYC, AMD EPYC 9755).", "RPBE single point, with a search for lower electronic states, in the DFT code, 4 runs (107 to 108 atoms): 204 to 258 s each on 8 vCPUs (AMD EPYC, AMD EPYC 9755).", "r²SCAN single point, with a search for lower electronic states, in the DFT code, 4 runs (107 atoms): 439 to 710 s each on 16 vCPUs (AMD EPYC, AMD EPYC 9755, Intel Xeon, Intel Xeon 6975P-C)."]}